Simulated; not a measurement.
{"material": "amorphous Si₆₄Al₃₆ oxynitride with 52% N", "nominal_atomic_percent": {"Al": 14.73, "N": 30.73, "O": 28.36, "Si": 26.18}, "how_its_cells_were_made": "The learned potential PET-MAD-S 1.6 cooled 6 melts of about 100 atoms (starting temperature 3700 to 4100 K) at 82 to 91 K/ps, with its pressure corrected to DFT's, to 45% of their starting temperature, and then to 300 K in a few ps. VASP, in r²SCAN+rVV10 without spin, then relaxed each glass's atoms and volume at 0 K. Springs kept the hot anions from pairing. So fast a quench leaves more disorder than a real glass has, and the composition may really crystallise or unmix.", "cell": "Number 6 of 6. One cell's values scatter about the glass's.", "atoms_in_the_cell": {"Al": 15, "N": 31, "O": 30, "Si": 27}, "structure": {"method": "A learned potential's quench, last relaxed in r²SCAN+rVV10 by our DFT code.", "cubic_cell_side_angstrom": 10.491, "positions_angstrom": {"Al": [[2.14, 1.09, 5.81], [10.2, 5.62, 3.31], [5.73, 1.89, 2.51], [8.03, 3.71, 0.79], [9.13, 1.54, 1.98], [7.16, 2.45, 6.02], [1.93, 4.49, 5.75], [2.68, 8.62, 9.16], [7.24, 5.88, 1.88], [1.26, 3.07, 3.62], [7.9, 10.07, 9.53], [3.91, 6.42, 8.36], [6.28, 8.76, 1.35], [7.54, 10.33, 3.99], [5.36, 7.14, 4.58]], "N": [[3.74, 5.88, 2.17], [5.89, 0.48, 3.7], [5.4, 2.52, 6.58], [1.38, 9.8, 8.46], [0.45, 0.27, 5.84], [9.34, 0.1, 3.27], [4.41, 8.59, 4.2], [5.89, 7.36, 6.35], [0.52, 5.1, 6.91], [0.22, 7.88, 6.74], [6.14, 4.66, 0.84], [5.19, 10.27, 6.41], [6.73, 6.56, 3.54], [2.35, 7.81, 0.34], [0.69, 5.85, 1.73], [3.05, 0.12, 4.57], [4.52, 1.35, 1.13], [4.27, 8.22, 8.31], [1.44, 4.95, 3.97], [7.7, 8.88, 2.56], [8.12, 0.78, 5.6], [6.98, 6.17, 8.82], [2.98, 1.31, 7.46], [1.89, 1.81, 10.2], [9.51, 7.12, 4.07], [4.74, 4.75, 8.43], [9.91, 2.41, 3.78], [1.99, 7.71, 3.16], [8.57, 3.29, 7.01], [8.75, 5.72, 0.49], [8.12, 8.7, 5.37]], "O": [[7.23, 3.06, 4.4], [1.78, 2.76, 5.29], [8.49, 8.44, 9.85], [6.36, 4.86, 6.34], [10.2, 2.2, 8.85], [7.88, 1.06, 8.55], [10.41, 8.63, 1.46], [9.27, 9.78, 7.65], [2.2, 9.89, 2.2], [7.48, 2.26, 1.85], [4.95, 3.43, 2.92], [4.49, 6.36, 10.17], [8.56, 6.23, 6.64], [5.27, 1.16, 8.87], [9.86, 2.73, 0.91], [10.41, 6.61, 9.27], [9.35, 4.65, 4.88], [6.8, 7.21, 0.72], [3.63, 4.8, 6.11], [8.86, 0.14, 0.74], [6.94, 9.3, 7.87], [4.63, 8.42, 1.49], [3.43, 10.27, 9.79], [3.53, 3.74, 0.65], [8.59, 4.56, 2.61], [6.28, 10.02, 0.06], [7.89, 3.42, 9.6], [2.07, 2.36, 2.31], [2.22, 6.81, 8.22], [0.69, 4.36, 10.01]], "Si": [[4.9, 0.45, 10.27], [8.62, 2.49, 8.53], [2.88, 9.18, 3.59], [3.8, 7.16, 0.96], [4.58, 4.41, 1.7], [0.47, 2.77, 10.15], [4.94, 4.13, 6.86], [8.63, 3.54, 3.91], [0.69, 6.55, 7.82], [10.47, 5.68, 0.2], [9.76, 0.89, 4.78], [7.96, 9.91, 6.69], [2.1, 6.02, 2.76], [4.72, 10.23, 4.72], [4.69, 1.2, 7.34], [1.53, 8.49, 1.66], [2.29, 0.71, 8.91], [5.74, 5.27, 9.71], [6.86, 6.2, 7.1], [9.41, 7.53, 5.71], [9.18, 9.52, 1.92], [9.43, 4.63, 6.52], [7.97, 6.95, 10.02], [0.33, 9.61, 7.16], [7.93, 7.7, 3.82], [3.01, 2.22, 1.01], [5.41, 8.77, 7.27]]}}, "density": {"method": "The volume that VASP's r²SCAN+rVV10 gave after the learned potential's quench.", "known_error": "It was 4% from the measured density (root mean square) in 45 oxide glasses and dense films.", "g_per_cm3": 2.99}, "thermal_conductivity": {"method": "Calculated by the harmonic theory of Allen and Feldman, in r²SCAN+rVV10 without spin, by our plane-wave PAW DFT code. That relaxed the cell's atoms again at its volume, to 0.003 eV/Å, and found its force constants by perturbation theory, at 500 eV and Γ. They were interpolated to 4×4×4 wavevectors, with the long-ranged forces of the Born charges. A mode's diffusivity sums its couplings to the others by the heat flux, and we gave that sum's delta function a Gaussian's standard deviation of 1.6 meV, which is four spacings of the lower half of the modes. The modes have Bose–Einstein statistics, and the structure is frozen at every temperature. Anharmonicity, the long free paths of sound waves, any electrons' heat and a film's interfaces are left out.", "known_error": "It usually reads low, and it failed its check on films. For about 55 bulk oxide glasses at room temperature, it gave a median 0.8 of the measured value, and 0.65 to 1.1 for eight in ten. About a quarter of those were measured as diffusivities, which we multiplied by our own heat capacities. For 19 oxide and nitride films the median was 0.8 too, but that range was 0.5 to 1.6, and it predicted the changes between one laboratory's films no better than assuming none. In–Zn and In–Ga–Zn oxides read 0.45 to 0.75, and no oxide of Hf or Zr could be checked. Other temperatures are nearly unchecked, and the cold values can be much lower still, as Si₃N₄'s was at 100 K.", "cautions": ["Some of these results are doubtful; see the notes after them."], "at_300_k_w_per_m_k": 1.29, "along_x_y_and_z_at_300_k_w_per_m_k": [1.27, 1.34, 1.27], "by_temperature_w_per_m_k": {"100 K": 0.5, "150 K": 0.79, "200 K": 1.01, "250 K": 1.17, "300 K": 1.29, "400 K": 1.46, "500 K": 1.55, "600 K": 1.61}, "notes_on_the_results": {"cautions": ["In this cell, halving or doubling the Gaussian changes the value at 100 K by 15%."]}}, "dielectric_response": {"method": "Perturbation theory in r²SCAN+rVV10 by our DFT code, on a shifted 2×2×2 mesh, with the ions' part from the harmonic modes at Γ. One soft mode can dominate that part in a cell.", "known_error": "These weren't themselves checked against measurements. In 356 oxide cells both constants were a median 2% above those of a method in VASP, whose static constant erred by about 25% against measured oxides. That one was 1.6 to 1.8 times too high for five of nine films with much La or Zr, and only 0.4 to 0.6 of the four highest measured constants, those of Nb₂O₅, SrTa₂O₆, LaLuO₃ and a bismuth borate.", "electronic_dielectric_constant": 3.39, "static_dielectric_constant": 8.09, "mean_born_charges_e": {"Al": 2.85, "N": -2.26, "O": -1.95, "Si": 3.18}}, "run_times": ["r²SCAN+rVV10 relaxation, perturbation theory with a field and Allen–Feldman sums in our DFT code (103 atoms): 351 s on 16 vCPUs (AMD EPYC)."]}